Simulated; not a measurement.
{"fragment": "BH2", "formula": "BH2", "covered_by": "O*, 9 in the cell, or 8.0 a nm²", "face": "Mo(110)", "about": "Part of a network of reactions for the thermal atomic layer deposition of Mo on itself. The slab was cut from the crystal at rev-vdW-DF2's lattice (a = 3.149 Å), and is 6.7 Å thick, with its lowest 50% of atoms held. In rev-vdW-DF2's tests of this slab with Cl, CO and an adatom, a finer k-mesh than the energies' moved an energy of adsorption by up to 0.03 eV (1.5%), a wider cell (where the site was the same) by 0.02 eV (0.8%), and more held layers by 0.02 eV (0.9%), where the percentages are of those energies' mean size. ", "method": "Plane-wave PAW DFT in our DFT code. rev-vdW-DF2 made the structures and vibrations, from starts that learned potentials proposed, and r²SCAN+rVV10, optB88-vdW and RPBE are single points on those structures. optB88-vdW is close kin to rev-vdW-DF2, so their agreement shows little. RPBE has no dispersion, so it binds large fragments too weakly, to the slab and to each other. A star marks what is adsorbed. Energies are electronic, with no zero-point energy unless they say so. PET-MAD ran with D3 dispersion. The slab is Mo64, with its lowest 32 atoms held, in a cell of 1.12 nm² by 22.5 Å, with a dipole correction. Its k-mesh is 2×2 shifted for structures and 3×3 for energies, which are extrapolated from a Gaussian smearing of 0.2 eV. Each energy had a search for lower electronic states. rev-vdW-DF2's also tested for a magnet, and the other methods have spin only where it found one. In a bond or a structure the slab's atoms are marked (s) and the layer's (l), and z is from the slab's highest atom under the layer alone. Atoms count as bonded within 1.22 times the sum of their covalent radii plus 0.1 Å, and hollows of different stacking aren't told apart. Wavenumbers are with the slab held still, so by the reduced mass the stretch of a bond to one of its atoms is too low, by up to about half where that atom is much the lighter. The layer is held still too, so the stretch of a heavy atom's bond to one of its light atoms can be several times too low. The layer's copies are spectators, and whatever the equation names is added to them. Every structure has that same count, which stay whole on the slab but are arranged anew, and its energy is taken against the layer alone, as its own search arranged it, which needn't be the lowest way. What is added can squeeze the spectators into the rest of a small cell, which can cost more than on a wide face at this coverage. Only a metal atom that is added, bare or in a complex, may bond to spectators, and not if one of its ligands is their like. Any other bond to one counts as another species, and so as another step. Whether such a layer would form, or last at a process's temperature, isn't tested here.", "the_layer_alone_in_rev-vdW-DF2": {"copies_by_their_bonds": {"O to 3 Mo": 9}}, "known_errors": ["Against 9 binding energies of H, O and small molecules on Ru, Rh and Ir, derived from measurements, the mean absolute error was 0.33 eV (29% of the mean size) in rev-vdW-DF2, 0.49 (43%) in r²SCAN+rVV10, 0.33 (29%) in optB88-vdW and 0.29 (25%) in RPBE. In rev-vdW-DF2, all of them were too strong. RPBE's error is mostly that of NH₃ and two alkanes, which it binds too weakly or not at all. In rev-vdW-DF2, 7 differences between them of over 0.2 eV (0.61 on average) were 25% off, and 100% had the right sign. So rev-vdW-DF2 missed our pass mark (0.2 eV and 25%, with differences under 50% off and 85% right in sign). Trends between faces are barely tested. No measured case had a halogen, a precursor or a large ligand, or was on Mo or a compound.", "That check is of clean faces. Among spectators only two values were checked, water's binding among O on Ru and CO's barrier to burning among O on Rh (with 0.44 of a layer, against the measured 0.5), and the mean absolute error was 0.18 eV (20% of the mean size) in rev-vdW-DF2, 0.33 (37%) in r²SCAN+rVV10, 0.18 (21%) in optB88-vdW and 0.27 (30%) in RPBE. These are too few for a pass.", "A lower arrangement may exist. A fragment that is no step's reactant has seldom had such a start.", "Of 161 random states and tops on covered faces, a search twice as long from another seed found one lower by over 0.1 eV for 29 (18%), by 1.12 eV at most, and only a higher one for 25. It found one for 1 of the 2 that had none.", "In 14 random cases with no spin in the narrower cells, VASP's r²SCAN+rVV10 gave the saddles' heights over their two ends within 0.008 eV of this program's on average (1.0% of their mean size), and 0.04 eV at worst."], "search": "The learned potential PET-MAD relaxed 72 starts, and then 32 changes to the lowest. Some were set aside, as it bonded to a spectator (18 starts). Another learned potential relaxed the lowest again. DFT relaxed 4 of the proposed structures.", "reaction": "BH3(g) → BH2* + 0.5 H2(g)", "its_energy_eV": {"covered": {"rev-vdW-DF2": -1.79, "r²SCAN+rVV10": -1.93, "optB88-vdW": -1.61, "RPBE": -1.26, "range": "0.67 eV, 41% of their mean size (0.32 eV without RPBE)", "signs": "agree"}, "clean": {"rev-vdW-DF2": -2.46, "r²SCAN+rVV10": -2.66, "optB88-vdW": -2.31, "RPBE": -2.05}}, "rise_from_the_clean_face_eV": {"rev-vdW-DF2": 0.67, "r²SCAN+rVV10": 0.72, "optB88-vdW": 0.7, "RPBE": 0.79, "range": "0.12 eV, 17% of their mean size (0.05 eV without RPBE)", "signs": "agree"}, "in_rev-vdW-DF2": {"bonded": "B to 4 Mo; H to 1 Mo", "bonded_on_the_clean_face": "B to 4 Mo; H to 1 Mo (×2)", "bonds_to_the_slab_Å": {"B1–Mo(s)": [2.17, 2.18, 2.62, 2.63], "H2–Mo(s)": [2.15]}, "own_bonds_Å": {"B1–H2": 1.22, "B1–H3": 1.22}, "bader_charge_e": -0.55, "bader_charges_e": {"B1": 0.43, "H2": -0.49, "H3": -0.49}, "work_function_eV": {"the_layer_alone": 5.43, "with_it": 5.46}, "wavenumbers_cm-1": "218 359 418 458 492 522 1016 2369 2457", "to_the_nearest_spectators_Å": ["H2–O(l) 2.43", "H3–O(l) 2.47", "B1–O(l) 3.26"], "structure_Å": "B1 0.00 0.00 1.35; H2 0.53 0.90 1.98; H3 -0.54 -0.87 2.02; Mo(s) -1.00 -1.28 -0.11; Mo(s) -1.79 1.21 -0.15; Mo(s) 1.78 -1.22 -0.13; Mo(s) 0.98 1.27 -0.10; O(l) 1.30 3.00 1.00; O(l) -1.27 -2.99 1.01; O(l) 1.48 -2.88 0.99"}, "run_times": ["a search for a fragment's layers with the learned potential PET-MAD (89 atoms): 1,288 s on 16 vCPUs (AMD EPYC).", "anneals by molecular dynamics, and relaxations with a learned potential, and not DFT (73 atoms): 126 s on one shared H100.", "relaxations with a learned potential, and not DFT, 2 runs (73 to 76 atoms): 1 s each on one shared H100.", "rev-vdW-DF2 relaxation of a slab in our DFT code, 9 runs (73 to 76 atoms): 36 to 145 s each on 16 vCPUs (AMD EPYC).", "rev-vdW-DF2 single point on a slab in our DFT code, with a search for lower electronic states, 3 runs (73 to 76 atoms): 18 to 383 s each on 16 vCPUs (AMD EPYC).", "a search for a fragment's poses with the learned potential PET-MAD (67 atoms): 129 s on 16 vCPUs (AMD EPYC).", "a search for a fragment's poses among spectators with the learned potential PET-MAD (76 atoms): 224 s on 16 vCPUs (Intel Xeon).", "r²SCAN+rVV10 single point on a slab in our DFT code, with a search for lower electronic states, 2 runs (73 to 76 atoms): 95 to 552 s each on 16 vCPUs (AMD EPYC, Intel Xeon).", "optB88-vdW single point on a slab in our DFT code, with a search for lower electronic states, 2 runs (73 to 76 atoms): 36 to 52 s each on 16 vCPUs (AMD EPYC).", "RPBE single point on a slab in our DFT code, with a search for lower electronic states, 2 runs (73 to 76 atoms): 32 to 98 s each on 16 vCPUs (AMD EPYC, Intel Xeon).", "rev-vdW-DF2 force constants of an adsorbate by finite differences in our DFT code (76 atoms): 301 s on 16 vCPUs (AMD EPYC)."]}